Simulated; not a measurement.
{"material": "amorphous ZrO₂", "defect": "Fe in place of Zr", "method": "These results are calculated by density functional theory, in the hybrid HSE06 unless a key names another functional. The film is modelled by 6 periodic cells, with no surface, which were chosen from 12 for a low energy and a wide gap. First the learned potential PET-MAD-S 1.6 quenched them from the melt at about 70 K/ps, with springs to keep hot anions from pairing. r²SCAN then aged each by keeping whichever of over 100 local disturbances lowered it, and r²SCAN+rVV10 relaxed it to zero stress. Plain r²SCAN then relaxed its atoms once more. Each site is a random Zr atom of a cell. The film only relaxes about the defect, and isn't melted or annealed with it, so an impurity that was there during growth may be bonded otherwise. Our plane-wave PAW DFT code relaxed each charge at fixed volume and spin, first in r²SCAN (500 eV) from distorted starts and from the neighbouring charges' structures, and then in HSE06 (450 eV) from the best of those, and at some sites also from the bond that two holes make in the cell with nothing added, at Γ. Spin–orbit coupling and zero-point motion are left out. Charged cells have Kumagai and Oba's correction, and vertical levels that of Gake et al., both in our own code, with the film's dielectric constants from perturbation theory in r²SCAN, at Γ in one to three of its cells. A carrier that is trapped away from the defect gets a point charge of its own, even in a neutral cell. Where such a neutral has one pair and no spin, the defect's point charge is shifted by the dipole of the ions' moves. With a distant carrier the correction is rough, and can be off by more than the error stated below.", "known_error": "In our tests, mostly on vacancies, H and main-group guests in oxides and nitrides, a site's thermodynamic level in HSE06 moved by 0.05 eV in VASP at the same structures (root mean square), by 0.2 in a cell four times as large, and by 0.2 with 60% more starts, which moved a mean of six sites by 0.1. Most hardly moved, and a few by 1 eV or more. Those starts moved HSE06's vertical levels by 0.4 eV, and formation energies in both HSE06 and r²SCAN by 0.2, apart from two sites in Si₃N₄. Where we compared them, HSE06's gaps of such cells lay from about 1.5 eV under measured ones (SiO₂ and AlN) to about 1 over (Nb₂O₅), so whether a level near an edge is in a real film's gap isn't settled.", "check_against_measurements": "In HSE06, eleven vertical levels in amorphous oxides were 0.9 eV from measured absorption, photoemission and detrapping energies (root mean square), which misses our bar of 0.6, though an absorption also has the attraction that these leave out. The error in a change was 1.2 eV, against 2.1 for predicting none. HSE06's thermodynamic levels in two silicate glasses failed against redox potentials in melts: under 80% of pairs were in order, and changes were worse than predicting none. A melt compensates each charge and these cells don't, and the errors follow the defect's charge, by about 1 eV for each unit.", "definitions": "A level is the Fermi level at which two relaxed charges are equal in energy, whatever barrier lies between them. A vertical level keeps the atoms of its first charge, and has no attraction between electron and hole. Each method's edges are its own highest filled and lowest empty levels of the same cell with nothing added. They can be tail states, and they and the film's own traps can lie on the miscoordinated atoms that a fast quench leaves. U is the level at which a charge gains an electron less that at which it loses one. It is given only at sites where every carrier is on or beside the defect, and the spin on the Fe changes in both steps with no bond between anions made or broken, so its mean needn't be the difference of the mean levels. A carrier counts as spread if under about half of it lies in a sphere of 15 atoms' volume. So small a cell can't hold a shallow, hydrogen-like state. A state with no unpaired electron is spin-restricted. Each method has its own state of each charge, which is the lowest that it found before any correction, except that one with a spread carrier has to be 0.7 eV lower to count, and one with a carrier trapped elsewhere 0.5 eV. Charges that weren't tried can be lower, as the film itself can trap further carriers. A bond is any contact within 0.45 Å of the covalent radii's sum that no third atom bridges at over 80°. But two cations, or two anions, that have two N or O neighbours in common count as bonded only if they share a filled orbital near the gap. Formation energies have the Fermi level at the method's own valence edge, and exchange atoms with bcc Fe and ω-Zr. They leave out what the glass itself gained, where undoing the defect shows a gain. If the Fe held all the change, its formal valence would be the charge plus 4. An atom's spin or share is that in its Voronoi cell. Where a state lists contacts between the film's cations, two that have an N or O neighbour in common appear only if they share a filled orbital near the gap. A real bond can be missing from that list.", "charges_tried": ["+1", "0", "−1", "−2", "−3"], "site": "1 of 6", "place_angstrom": [5.27, 7.92, 9.79], "bonds_of_the_Zr_that_was_there_in_r2scan": "O at 2.01, O at 2.03, O at 2.07, O at 2.08, O at 2.17, O at 2.20 Å", "the_host_cells_atoms_by_number_of_bonds_in_r2scan": {"O": {"2": 1, "3": 48, "4": 23}, "Zr": {"5": 1, "6": 12, "7": 23}}, "structure_before_relaxing_made_from_the_r2scan_host": {"lattice_angstrom": [[10.781, -0.243, 0.271], [-0.239, 11.402, 0.036], [0.272, 0.034, 10.858]], "positions_angstrom": {"O1": [11.08, 0.84, 10.55], "O2": [0.97, 1.37, 7.25], "O3": [10.12, 6.13, 8.56], "O4": [5.57, 4.63, 1.1], "O5": [1.54, 9.35, 1.35], "O6": [9.0, 8.12, 9.72], "O7": [5.75, 11.24, 7.45], "O8": [2.54, 5.81, 5.42], "O9": [9.94, 6.13, 0.72], "O10": [10.01, 3.56, 1.99], "O11": [0.52, 10.02, 9.43], "O12": [8.1, 4.27, 5.64], "O13": [11.04, 8.69, 3.85], "O14": [5.45, 4.95, 3.89], "O15": [10.36, 9.97, 7.36], "O16": [4.99, 7.62, 0.93], "O17": [-0.52, 7.84, 6.15], "O18": [5.62, 1.86, 1.36], "O19": [8.41, 4.07, 10.84], "O20": [6.07, 11.73, 3.92], "O21": [2.15, 5.17, 8.2], "O22": [10.06, 2.67, 4.63], "O23": [7.68, 6.67, 6.72], "O24": [0.89, 3.88, 10.21], "O25": [4.41, 1.62, 6.08], "O26": [2.54, 5.73, 0.32], "O27": [3.29, 10.88, 4.7], "O28": [9.12, -0.2, 4.6], "O29": [1.23, 0.35, 2.14], "O30": [2.76, -0.11, 10.47], "O31": [3.28, 3.02, 0.6], "O32": [5.83, 7.79, 3.59], "O33": [5.27, 1.02, 9.83], "O34": [-0.43, 5.56, 4.37], "O35": [0.93, 6.89, 2.11], "O36": [8.14, 5.87, 2.97], "O37": [4.39, 6.22, 8.71], "O38": [1.71, 8.08, 8.19], "O39": [9.53, 9.22, 1.45], "O40": [6.79, 6.54, 9.44], "O41": [3.18, 8.34, 5.77], "O42": [7.19, 1.91, 5.92], "O43": [7.02, 2.24, 8.62], "O44": [8.09, 4.61, 8.17], "O45": [1.83, 4.36, 2.76], "O46": [7.95, 9.43, 6.35], "O47": [5.34, 3.95, 9.29], "O48": [3.11, 2.7, 8.68], "O49": [8.62, 0.52, 7.54], "O50": [9.14, 12.41, 2.06], "O51": [3.34, 8.42, 10.37], "O52": [5.46, 3.86, 6.73], "O53": [7.6, 7.27, 0.99], "O54": [1.35, 13.51, 4.16], "O55": [4.26, 8.84, 8.1], "O56": [7.71, 1.47, 0.09], "O57": [8.6, 8.17, 4.15], "O58": [2.2, 3.26, 6.22], "O59": [4.01, -0.4, 2.04], "O60": [6.9, -1.09, 1.78], "O61": [2.76, 11.06, 7.49], "O62": [4.19, 2.66, 3.62], "O63": [8.66, 10.75, 9.94], "O64": [9.89, 2.33, 8.91], "O65": [3.8, 6.16, 2.57], "O66": [6.35, 9.64, 9.93], "O67": [5.17, 6.74, 6.21], "O68": [7.3, 2.79, 3.3], "O69": [0.91, -0.24, 4.74], "O70": [3.38, 8.62, 3.16], "O71": [10.54, 3.9, 6.92], "O72": [5.75, 9.67, 5.21], "Zr73": [6.19, 6.28, 2.16], "Zr74": [4.95, 2.17, 7.93], "Zr75": [7.76, 9.18, 0.33], "Zr76": [7.16, 0.15, 9.12], "Zr77": [3.02, 6.83, 7.28], "Zr78": [8.75, 6.02, 10.06], "Zr79": [9.77, 7.43, 2.54], "Zr80": [0.27, 10.77, 0.55], "Zr81": [10.62, 0.96, 3.77], "Zr82": [2.57, 9.82, 9.11], "Zr83": [2.13, -1.22, 3.24], "Zr84": [5.73, 3.05, 4.8], "Zr85": [5.13, 9.99, 3.16], "Zr86": [10.4, 0.12, 8.64], "Zr87": [6.22, 5.5, 7.68], "Zr88": [3.86, 4.08, 2.33], "Zr89": [1.07, 3.33, 8.03], "Zr90": [9.64, 2.4, 0.26], "Zr91": [7.38, -0.11, 5.74], "Zr92": [3.96, 6.89, 4.46], "Zr93": [7.01, 7.96, 5.35], "Zr94": [8.51, 2.8, 7.26], "Zr95": [2.76, 7.63, 1.37], "Zr96": [10.51, 8.19, 8.39], "Zr97": [3.4, 4.5, 9.7], "Zr98": [1.14, 4.1, 4.72], "Zr99": [0.68, 5.1, 1.08], "Zr100": [4.07, 1.07, 11.47], "Zr101": [4.12, 10.05, 6.43], "Zr102": [8.82, 4.11, 3.72], "Zr103": [6.63, 3.13, 10.69], "Zr104": [2.4, 1.22, 5.74], "Zr105": [7.3, 1.0, 2.21], "Zr106": [9.49, 5.68, 6.56], "Zr107": [9.9, 9.42, 5.4], "Fe108": [5.27, 7.92, 9.79]}}, "gap_in_hse06_ev": 5.28, "gap_in_r2scan_ev": 4.11, "levels": [{"charges": "+1/0", "above_valence_edge_in_hse06_ev": 2.38, "below_conduction_edge_in_hse06_ev": 2.9, "above_valence_edge_in_r2scan_ev": 0.41, "notes_on_hse06": ["Here a carrier lies mainly on the film's atoms beyond the defect's first neighbours at charge +1, in a trap that the film has anyway or that the defect made."]}, {"charges": "0/−1", "above_valence_edge_in_hse06_ev": 1.02, "below_conduction_edge_in_hse06_ev": 4.26, "above_valence_edge_in_r2scan_ev": 0.9}, {"charges": "−1/−2", "above_valence_edge_in_hse06_ev": 3.22, "below_conduction_edge_in_hse06_ev": 2.06, "above_valence_edge_in_r2scan_ev": 2.66}, {"charges": "−2/−3", "above_valence_edge_in_hse06_ev": 5.2, "below_conduction_edge_in_hse06_ev": 0.08, "above_valence_edge_in_r2scan_ev": 4.0}, {"charges": "+1/−1", "above_valence_edge_in_hse06_ev": 1.7, "below_conduction_edge_in_hse06_ev": 3.58, "above_valence_edge_in_r2scan_ev": 0.66, "notes_on_hse06": ["Here a carrier lies mainly on the film's atoms beyond the defect's first neighbours at charge +1, in a trap that the film has anyway or that the defect made."]}], "vertical_levels": [{"from_charge": "0", "to_charge": "−1", "above_valence_edge_in_hse06_ev": 2.28, "below_conduction_edge_in_hse06_ev": 3.0}, {"from_charge": "−1", "to_charge": "0", "above_valence_edge_in_hse06_ev": 0.08, "below_conduction_edge_in_hse06_ev": 5.2}, {"from_charge": "−1", "to_charge": "−2", "above_valence_edge_in_hse06_ev": 4.43, "below_conduction_edge_in_hse06_ev": 0.85}, {"from_charge": "−2", "to_charge": "−1", "above_valence_edge_in_hse06_ev": 2.01, "below_conduction_edge_in_hse06_ev": 3.27}, {"from_charge": "−3", "to_charge": "−2", "above_valence_edge_in_hse06_ev": 4.32, "below_conduction_edge_in_hse06_ev": 0.96}], "u_by_charge_in_hse06_ev": {"−1": 2.19, "−2": 1.98}, "states_in_hse06": [{"charge": "+1", "unpaired_electrons": 5, "carriers": "some trapped elsewhere in the film", "lowest_of_the_charges_tried_at_fermi_levels": "below 1.70 eV", "formation_energy_in_r2scan_ev": 6.89, "correction_included_in_hse06_ev": 0.04, "bonds_of_the_added_Fe": "O at 1.95, O at 1.96, O at 2.02, O at 2.08, O at 2.09, O at 2.16 Å", "new_bonds_between_anions": ["O14–O36 at 1.45 Å"], "atoms_with_most_spin": [{"atom": "Fe108", "spin": 4.28}, {"atom": "O16", "spin": 0.14, "from_the_added_atom_angstrom": 2.0, "bonds": "Fe at 1.96, Zr at 2.02, Zr at 2.13 Å"}, {"atom": "O66", "spin": 0.13, "from_the_added_atom_angstrom": 2.0, "bonds": "Fe at 1.95, Zr at 2.09, Zr at 2.11 Å"}, {"atom": "O51", "spin": 0.12, "from_the_added_atom_angstrom": 2.0, "bonds": "Zr at 2.00, Zr at 2.01, Fe at 2.02 Å"}], "trapped_pairs": [{"what": "two holes, in a new bond", "mainly_on": [{"atom": "O14", "from_the_added_atom_angstrom": 5.9, "bonds": "O at 1.46, Zr at 2.25, Zr at 2.36 Å"}, {"atom": "O36", "from_the_added_atom_angstrom": 5.8, "bonds": "O at 1.46, Zr at 2.25, Zr at 2.28, Zr at 2.46 Å"}]}], "other_minima": [{"uncorrected_energy_over_this_in_hse06_ev": 1.07, "unpaired_electrons": 5, "carriers": "on or beside the defect"}, {"uncorrected_energy_over_this_in_hse06_ev": 1.55, "unpaired_electrons": 3}, {"uncorrected_energy_over_this_in_hse06_ev": 1.56, "unpaired_electrons": 5}, {"uncorrected_energy_over_this_in_hse06_ev": 1.78, "unpaired_electrons": 3, "carriers": "on or beside the defect"}, {"uncorrected_energy_over_this_in_hse06_ev": 1.8, "unpaired_electrons": 5, "carriers": "on or beside the defect"}, {"uncorrected_energy_over_this_in_hse06_ev": 1.94, "unpaired_electrons": 3, "carriers": "on or beside the defect"}], "unpaired_electrons_tried_in_either_method": [1, 3, 5], "starts": {"HSE06": 7, "r²SCAN": 15}, "largest_force_ev_per_angstrom": 0.024, "relaxed_positions_of_atoms_that_moved_over_0.15_angstrom": {"O5": [1.29, 9.19, 1.35], "O7": [5.86, 11.03, 7.36], "O9": [10.03, 6.33, 0.82], "O10": [9.91, 3.72, 1.94], "O12": [8.12, 4.07, 5.66], "O13": [11.33, 8.68, 4.01], "O14": [6.16, 5.2, 3.93], "O16": [4.93, 7.53, 0.79], "O23": [7.59, 6.59, 6.48], "O26": [2.61, 5.62, 0.41], "O27": [3.47, 10.86, 4.66], "O28": [9.28, -0.21, 4.62], "O32": [5.78, 7.86, 3.45], "O33": [5.21, 0.9, 9.71], "O35": [1.16, 6.82, 2.18], "O36": [7.45, 5.79, 3.64], "O39": [9.5, 9.43, 1.35], "O40": [6.79, 6.68, 9.36], "O46": [8.06, 9.3, 6.1], "O56": [7.77, 1.59, 0.18], "O57": [8.87, 8.11, 3.88], "O62": [4.37, 3.23, 3.76], "O65": [3.91, 6.07, 2.66], "O67": [4.98, 6.67, 6.19], "O72": [5.84, 9.56, 5.15], "Zr73": [6.03, 6.33, 1.99], "Zr76": [7.08, 0.03, 9.04], "Zr79": [10.35, 7.84, 2.38], "Zr83": [2.26, -1.15, 3.26], "Zr84": [5.97, 3.07, 4.92], "Zr88": [3.67, 4.06, 2.18], "Zr91": [7.47, -0.22, 5.69], "Zr92": [3.86, 7.0, 4.49], "Zr93": [7.22, 7.84, 4.97]}}, {"charge": "0", "unpaired_electrons": 4, "carriers": "on or beside the defect", "formation_energy_in_r2scan_ev": 7.3, "bonds_of_the_added_Fe": "O at 1.78, O at 1.84, O at 1.88, O at 2.02, O at 2.17, O at 2.19 Å", "atoms_with_most_spin": [{"atom": "Fe108", "spin": 3.6}, {"atom": "O66", "spin": 0.14, "from_the_added_atom_angstrom": 2.0, "bonds": "Fe at 2.02, Zr at 2.06, Zr at 2.12 Å"}], "other_minima": [{"uncorrected_energy_over_this_in_hse06_ev": 0.72, "unpaired_electrons": 4, "carriers": "some trapped elsewhere in the film"}, {"uncorrected_energy_over_this_in_hse06_ev": 1.45, "unpaired_electrons": 4}], "unpaired_electrons_tried_in_either_method": [0, 2, 4], "starts": {"HSE06": 3, "r²SCAN": 11}, "largest_force_ev_per_angstrom": 0.011, "relaxed_positions_of_atoms_that_moved_over_0.15_angstrom": {"O16": [5.01, 7.44, 0.73], "O40": [6.68, 6.8, 9.41], "O51": [3.58, 8.53, 10.4], "Zr75": [7.63, 9.17, 0.25]}}, {"charge": "−1", "unpaired_electrons": 5, "carriers": "on or beside the defect", "lowest_of_the_charges_tried_at_fermi_levels": "above 1.70 eV and below 3.22 eV", "formation_energy_in_r2scan_ev": 8.21, "correction_included_in_hse06_ev": 0.17, "bonds_of_the_added_Fe": "O at 1.94, O at 1.97, O at 1.97, O at 2.03, O at 2.18, O at 2.23 Å", "atoms_with_most_spin": [{"atom": "Fe108", "spin": 4.26}, {"atom": "O16", "spin": 0.19, "from_the_added_atom_angstrom": 1.9, "bonds": "Fe at 1.94, Zr at 2.13, Zr at 2.27 Å"}, {"atom": "O66", "spin": 0.13, "from_the_added_atom_angstrom": 2.0, "bonds": "Fe at 1.97, Zr at 2.08, Zr at 2.13 Å"}, {"atom": "O51", "spin": 0.12, "from_the_added_atom_angstrom": 2.0, "bonds": "Fe at 1.97, Zr at 2.01, Zr at 2.02 Å"}], "unpaired_electrons_tried_in_either_method": [1, 3, 5], "starts": {"HSE06": 1, "r²SCAN": 13}, "largest_force_ev_per_angstrom": 0.023}, {"charge": "−2", "unpaired_electrons": 4, "carriers": "on or beside the defect", "lowest_of_the_charges_tried_at_fermi_levels": "above 3.22 eV and below 5.20 eV", "formation_energy_in_r2scan_ev": 10.87, "correction_included_in_hse06_ev": 0.48, "bonds_of_the_added_Fe": "O at 2.00, O at 2.02, O at 2.05, O at 2.21, O at 2.24 Å", "atoms_with_most_spin": [{"atom": "Fe108", "spin": 3.69}], "unpaired_electrons_tried_in_either_method": [0, 2, 4], "starts": {"HSE06": 1, "r²SCAN": 16}, "largest_force_ev_per_angstrom": 0.017, "relaxed_positions_of_atoms_that_moved_over_0.15_angstrom": {"O14": [5.3, 4.97, 3.94], "O16": [5.57, 8.25, 1.26], "O20": [6.15, 11.63, 3.82], "O27": [3.15, 10.93, 4.79], "O32": [5.86, 7.66, 3.69], "O51": [3.52, 8.48, 10.47], "O53": [7.81, 7.18, 1.01], "O55": [4.16, 8.77, 8.01], "O60": [7.08, -0.94, 1.64], "O65": [3.96, 6.28, 2.4], "O66": [6.27, 9.68, 9.79], "Zr75": [7.49, 9.08, 0.22], "Zr85": [5.28, 9.76, 2.85]}}, {"charge": "−3", "unpaired_electrons": 3, "carriers": "on or beside the defect", "lowest_of_the_charges_tried_at_fermi_levels": "above 5.20 eV", "formation_energy_in_r2scan_ev": 14.87, "correction_included_in_hse06_ev": 0.95, "bonds_of_the_added_Fe": "O at 2.04, O at 2.09, O at 2.13, O at 2.17, O at 2.19 Å", "atoms_with_most_spin": [{"atom": "Fe108", "spin": 3.29}, {"atom": "Zr87", "spin": -0.26, "from_the_added_atom_angstrom": 2.9, "bonds": "O at 2.07, O at 2.09, O at 2.15, O at 2.15, O at 2.19, O at 2.29, O at 2.45 Å"}], "other_minima": [{"uncorrected_energy_over_this_in_hse06_ev": -0.14, "unpaired_electrons": 5, "carriers": "some trapped elsewhere in the film"}], "unpaired_electrons_tried_in_either_method": [1, 3, 5], "starts": {"HSE06": 2, "r²SCAN": 12}, "largest_force_ev_per_angstrom": 0.012, "relaxed_positions_of_atoms_that_moved_over_0.15_angstrom": {"O14": [5.28, 4.98, 3.95], "O16": [5.59, 8.29, 1.3], "O20": [6.16, 11.63, 3.81], "O27": [3.14, 10.95, 4.77], "O32": [5.86, 7.65, 3.7], "O40": [6.83, 6.39, 9.68], "O51": [3.57, 8.45, 10.43], "O53": [7.84, 7.22, 1.05], "O55": [4.13, 8.76, 7.96], "O60": [7.09, -0.91, 1.62], "O65": [3.98, 6.29, 2.37], "O66": [6.27, 9.7, 9.77], "O72": [5.69, 9.64, 5.08], "Zr73": [6.28, 6.41, 2.1], "Zr75": [7.45, 9.09, 0.21], "Zr85": [5.29, 9.76, 2.84], "Zr87": [6.22, 5.65, 7.84], "Fe108": [5.39, 7.89, 9.49]}}]}